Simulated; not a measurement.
{"material": "amorphous SiO₂/largely crystalline HfO₂ with an oxide layer of Sn", "family": "dipole layers between amorphous silica and largely crystalline hafnia", "design": {"dopant": "Sn", "codopant": null, "share": 50}, "added_cations_1e14_per_cm2": {"Sn": 7.26}, "method": "Learned potentials made this structure. NEP89 quenched the two films, and PET-MAD relaxed them, and then, with every mass set to 25 u, melted the middle of the stack at 5000 K, held it at 3200 K for 4.5 ps, cooled it to 1400 K in 9 ps and then to 100 K, and relaxed it. r²SCAN at 500 eV (PAW, Γ point, dipole correction) then relaxed it for up to 12 steps, towards 0.12 eV/Å. Atoms tagged 0 stayed where the potentials put them, and those tagged 2 moved as one body. The undoped stacks' and crystalline oxides' values were calculated beforehand in the DFT code, with the same PAW files. A threshold shift is the vacuum step of a blank, which is the same stack with a layer of HfO₂, less this stack's.", "check_against_measurements": "This method missed its check: for six elements, differences between mean shifts were 0.32 V off, where 0.25 was allowed and predicting no change gives 0.44. That supports a large change's direction, and not its size. The other quantities are unchecked. No measured shift was compared for Sn.", "limits": "There is no silicon channel, gate metal or fixed charge, and the layer was put at the interface by hand. The potentials have no explicit long-range electrostatics. PET-MAD's energies favour large dipoles more than r²SCAN's do, so it probably exaggerates differences between layers. The slab's free faces can set its gap. The melt's height is fixed by an assumed volume for each oxide, which the added thickness mostly repeats.", "note": "This is one small glass. Its step scatters from glass to glass by 0.6 to 1.2 V, depending on the layer, so only the mean of many is a prediction. A state's shares are as the DFT code divides it among the atoms, and another division would give other shares.", "zero_of_the_shifts": "The blank only adds HfO₂ to HfO₂, which should shift nothing, yet its vacuum step lies 0.26 ± 0.05 V from that of the stack with no layer, for an unknown cause. So the zero of these shifts is unsure by about that much, and those from the blank were mostly more negative than the measured ones. This layer's mean shift is negative from the blank and positive from the stack with no layer, so the calculation doesn't show which way it moves a threshold.", "threshold_shift_of_all_cells_V": {"mean": -0.005, "standard_error": 0.066, "cells": 121, "mean_from_the_stack_with_no_layer": 0.246}, "r2SCAN": {"vacuum_step_hafnia_less_silica_eV": -2.722, "slab_gap_eV": 2.395, "highest_filled_state_shares": {"O": 0.96, "Si": 0.03, "Hf": 0.0, "Sn": 0.01}, "lowest_empty_state_shares": {"O": 0.59, "Si": 0.01, "Hf": 0.06, "Sn": 0.35}, "threshold_shift_V": 1.095, "largest_force_left_eV_per_angstrom": 0.102, "dopants": {"Sn": {"effective_coordination_number": 4.98, "oxygen_bond_angstrom": 2.034, "share_of_its_oxygens_on_Si": 0.24, "share_of_its_oxygens_on_Hf": 0.66}}, "Si_O_Si_bridges": 42, "oxygens_on_one_Si": 12, "O_O_bonds": 0}, "structure_from_the_learned_potentials": {"cell_angstrom": [10.5, 10.5, 30.0], "elements": "O O O Si O Si Si Si O O O O O O Si O Si Si O O O O O O Si O Si O O Si Si Si O Si O O O Si Si O O O O O O O O Si O O O Si O Si O O O O O O Si O Si O Si O Si O Si O Si O O O O O O O Hf O O O O O O Hf Hf Hf O Hf O Hf O O Hf O O O O O O O O O O Hf O O Hf O O O O Hf O Hf Hf O O O O Hf O Hf O O Hf O O O Hf Hf O O Hf Hf Hf Hf O Hf Hf O O Hf O O O Sn Sn O O O O O O O O Sn Sn O O O Sn Sn Sn O O Sn", "tags": "101000111111111001111000110001010101111100111011101011100000001001110000112112112122122211111222121211211222112211112222212112211111212222212221111111111111111111111111", "positions_angstrom": [[5.832, 7.775, 11.738], [4.009, 0.845, 6.09], [1.438, 3.508, 12.619], [4.506, 9.771, 6.205], [3.148, 3.468, 6.558], [2.521, 4.906, 7.154], [3.38, 4.863, 10.113], [9.196, 2.936, 9.607], [5.639, 10.372, 12.665], [1.525, 5.78, 13.496], [9.176, 2.235, 13.018], [2.174, 9.212, 15.255], [1.746, 8.6, 10.248], [10.093, 5.343, 11.588], [5.454, 1.486, 12.501], [4.399, 2.02, 8.45], [7.486, 9.611, 6.397], [3.921, 1.862, 9.992], [3.2, 3.266, 10.349], [3.076, 0.511, 10.289], [7.913, 9.511, 11.974], [7.993, 0.663, 6.256], [10.472, 0.589, 6.64], [8.596, 8.468, 5.982], [6.348, 9.316, 11.638], [7.458, 6.008, 10.685], [9.773, 7.464, 6.538], [3.448, 8.718, 5.494], [9.188, 4.302, 8.668], [2.214, 9.908, 11.172], [3.411, 1.947, 7.153], [8.538, 5.773, 11.92], [0.634, 7.739, 5.649], [2.248, 5.136, 14.819], [2.069, 1.305, 7.811], [0.853, 0.155, 11.612], [0.46, 8.03, 16.573], [9.197, 8.537, 12.219], [1.121, 5.016, 12.104], [7.99, 3.009, 10.718], [2.666, 6.396, 6.446], [0.243, 10.16, 9.036], [9.736, 8.246, 10.697], [2.122, 5.501, 10.912], [4.274, 1.741, 13.607], [9.349, 5.873, 6.466], [5.954, 9.814, 10.143], [2.071, 7.908, 16.223], [3.054, 9.61, 12.535], [8.902, 1.745, 8.534], [5.199, 1.855, 10.976], [9.834, 4.478, 7.179], [4.798, 5.472, 10.67], [7.978, 3.046, 12.347], [0.05, 2.648, 10.401], [1.863, 9.152, 7.334], [10.144, 7.732, 8.115], [6.03, 9.548, 5.624], [9.42, 3.087, 6.374], [0.948, 4.583, 7.328], [9.185, 1.55, 6.934], [3.348, 5.159, 8.511], [5.944, 6.622, 10.555], [7.209, 9.273, 7.96], [2.166, 7.961, 6.22], [6.651, 2.401, 13.004], [0.232, 8.593, 9.48], [7.931, 4.589, 12.837], [1.078, 0.036, 7.696], [4.611, 9.432, 7.803], [5.838, 8.989, 8.758], [5.655, 7.423, 9.146], [2.869, 3.838, 20.594], [2.477, 7.756, 20.171], [1.627, 4.315, 24.453], [6.224, 1.603, 15.725], [7.731, 7.912, 20.184], [4.066, 0.806, 24.503], [6.394, 9.656, 20.313], [4.416, 2.918, 18.337], [1.662, 2.569, 22.497], [0.127, 0.706, 16.909], [1.626, 0.815, 24.45], [6.878, 7.81, 24.454], [5.675, 1.049, 20.877], [5.503, 4.31, 22.98], [0.255, 4.312, 22.978], [8.171, 6.058, 24.078], [10.493, 7.404, 20.743], [7.662, 2.668, 20.49], [7.117, 3.41, 18.671], [0.584, 7.869, 18.675], [5.698, 3.937, 20.726], [4.068, 4.308, 24.504], [5.503, 0.808, 22.981], [9.316, 0.811, 24.506], [3.892, 5.788, 19.242], [1.664, 9.56, 22.496], [5.098, 9.664, 15.303], [9.319, 4.31, 24.504], [9.314, 8.924, 18.45], [9.272, 3.566, 16.609], [9.634, 2.563, 22.688], [3.154, 1.548, 15.894], [0.459, 4.458, 20.838], [8.169, 9.558, 24.079], [9.64, 9.563, 22.69], [4.386, 2.558, 22.69], [2.352, 9.843, 20.492], [1.094, 5.797, 18.622], [6.913, 6.061, 22.495], [9.638, 6.061, 22.684], [5.354, 7.909, 20.882], [4.398, 7.786, 19.014], [8.068, 0.53, 20.165], [1.138, 2.585, 20.299], [8.168, 2.56, 24.081], [4.388, 9.557, 22.688], [6.914, 9.555, 22.497], [6.878, 4.312, 24.451], [1.628, 7.809, 24.447], [3.568, 10.342, 14.338], [1.664, 6.057, 22.492], [10.363, 9.928, 15.095], [1.245, 2.963, 18.213], [4.388, 6.058, 22.688], [0.252, 0.814, 22.98], [6.169, 9.08, 18.375], [2.744, 1.297, 20.338], [8.371, 4.403, 20.95], [9.638, 0.394, 18.824], [4.331, 2.494, 20.229], [9.32, 7.808, 24.5], [2.787, 8.07, 17.669], [0.255, 7.809, 22.976], [5.506, 7.808, 22.981], [2.919, 6.057, 24.076], [2.918, 2.56, 24.079], [4.068, 7.807, 24.504], [8.723, 6.319, 20.756], [2.919, 9.557, 24.078], [6.912, 2.559, 22.498], [6.875, 0.809, 24.451], [2.151, 5.7, 20.379], [7.947, 0.787, 17.511], [9.561, 2.605, 19.389], [10.228, 9.019, 13.345], [0.425, 1.904, 12.26], [10.171, 4.34, 18.216], [8.546, 0.014, 14.96], [2.561, 6.494, 15.665], [4.165, 9.737, 19.706], [0.88, 1.109, 14.367], [0.31, 0.806, 20.857], [1.29, 4.134, 15.698], [7.695, 8.251, 16.203], [6.042, 6.51, 18.221], [7.519, 2.668, 16.84], [4.616, 2.867, 15.41], [1.058, 9.794, 19.021], [3.674, 4.391, 14.601], [8.602, 7.132, 12.766], [6.927, 10.091, 16.016], [5.44, 4.638, 18.441], [1.242, 2.199, 16.177], [9.03, 6.075, 18.663], [5.945, 4.064, 16.428], [7.69, 7.69, 18.067]]}, "structure_after_r2SCAN": {"cell_angstrom": [10.5, 10.5, 30.0], "elements": "O O O Si O Si Si Si O O O O O O Si O Si Si O O O O O O Si O Si O O Si Si Si O Si O O O Si Si O O O O O O O O Si O O O Si O Si O O O O O O Si O Si O Si O Si O Si O Si O O O O O O O Hf O O O O O O Hf Hf Hf O Hf O Hf O O Hf O O O O O O O O O O Hf O O Hf O O O O Hf O Hf Hf O O O O Hf O Hf O O Hf O O O Hf Hf O O Hf Hf Hf Hf O Hf Hf O O Hf O O O Sn Sn O O O O O O O O Sn Sn O O O Sn Sn Sn O O Sn", "tags": "101000111111111001111000110001010101111100111011101011100000001001110000112112112122122211111222121211211222112211112222212112211111212222212221111111111111111111111111", "positions_angstrom": [[5.716, 7.799, 11.746], [4.009, 0.845, 6.09], [1.242, 3.528, 12.588], [4.506, 9.771, 6.205], [3.148, 3.468, 6.558], [2.521, 4.906, 7.154], [3.293, 4.859, 10.103], [9.12, 2.95, 9.59], [5.631, 10.4, 12.692], [1.166, 5.857, 13.323], [8.976, 2.13, 12.93], [1.737, 9.229, 15.096], [1.71, 8.582, 10.222], [9.911, 5.279, 11.392], [5.31, 1.482, 12.492], [4.399, 2.02, 8.45], [7.486, 9.611, 6.397], [3.861, 1.861, 9.965], [3.145, 3.262, 10.347], [2.985, 0.526, 10.233], [7.831, 9.465, 11.868], [7.993, 0.663, 6.256], [10.472, 0.589, 6.64], [8.596, 8.468, 5.982], [6.251, 9.332, 11.623], [7.304, 5.98, 10.681], [9.773, 7.464, 6.538], [3.448, 8.718, 5.494], [9.188, 4.302, 8.668], [2.135, 9.924, 11.101], [3.411, 1.947, 7.153], [8.412, 5.736, 11.858], [0.634, 7.739, 5.649], [1.788, 5.166, 14.657], [2.069, 1.305, 7.811], [0.786, 0.153, 11.598], [-0.068, 8.11, 16.338], [9.094, 8.493, 12.127], [0.916, 4.996, 11.954], [7.882, 3.022, 10.671], [2.666, 6.396, 6.446], [0.243, 10.16, 9.036], [9.701, 8.215, 10.648], [1.969, 5.464, 10.813], [4.01, 1.749, 13.469], [9.349, 5.873, 6.466], [5.861, 9.829, 10.133], [1.554, 7.934, 16.033], [2.981, 9.621, 12.458], [8.902, 1.745, 8.534], [5.126, 1.805, 10.952], [9.834, 4.478, 7.179], [4.653, 5.524, 10.721], [7.816, 3.033, 12.303], [-0.022, 2.659, 10.378], [1.863, 9.152, 7.334], [10.144, 7.732, 8.115], [6.03, 9.548, 5.624], [9.42, 3.087, 6.374], [0.948, 4.583, 7.328], [9.185, 1.55, 6.934], [3.348, 5.159, 8.511], [5.82, 6.642, 10.571], [7.209, 9.273, 7.96], [2.166, 7.961, 6.22], [6.452, 2.482, 12.986], [0.211, 8.586, 9.453], [7.863, 4.566, 12.825], [1.078, 0.036, 7.696], [4.611, 9.432, 7.803], [5.838, 8.989, 8.758], [5.655, 7.423, 9.146], [2.261, 3.914, 20.348], [1.917, 7.82, 19.978], [0.954, 4.414, 24.173], [5.77, 1.662, 15.534], [7.117, 7.969, 19.916], [3.393, 0.905, 24.223], [5.794, 9.758, 20.036], [3.787, 3.023, 18.014], [0.989, 2.668, 22.217], [-0.326, 0.806, 16.765], [0.953, 0.914, 24.17], [6.206, 7.909, 24.174], [5.034, 1.146, 20.6], [4.831, 4.408, 22.7], [-0.418, 4.411, 22.698], [7.499, 6.158, 23.798], [9.862, 7.501, 20.481], [7.046, 2.738, 20.245], [6.503, 3.43, 18.436], [-0.008, 7.956, 18.451], [5.061, 4.0, 20.429], [3.396, 4.407, 24.224], [4.83, 0.907, 22.701], [8.643, 0.91, 24.226], [3.314, 5.856, 18.971], [0.991, 9.659, 22.216], [4.624, 9.748, 15.224], [8.646, 4.409, 24.224], [8.736, 8.999, 18.18], [8.724, 3.71, 16.357], [8.962, 2.662, 22.408], [2.739, 1.616, 15.765], [-0.175, 4.569, 20.56], [7.497, 9.657, 23.799], [8.967, 9.662, 22.41], [3.714, 2.657, 22.41], [1.833, 9.89, 20.252], [0.523, 5.893, 18.374], [6.241, 6.16, 22.215], [8.965, 6.16, 22.404], [4.73, 8.0, 20.623], [3.849, 7.846, 18.749], [7.443, 0.61, 19.911], [0.508, 2.68, 20.055], [7.496, 2.659, 23.801], [3.715, 9.656, 22.408], [6.242, 9.654, 22.217], [6.205, 4.411, 24.171], [0.955, 7.908, 24.167], [3.12, 10.42, 14.258], [0.992, 6.156, 22.212], [9.978, 9.968, 14.981], [0.718, 3.08, 17.999], [3.716, 6.157, 22.408], [-0.42, 0.913, 22.7], [5.599, 9.125, 18.126], [2.111, 1.371, 20.124], [7.726, 4.478, 20.724], [9.068, 0.461, 18.608], [3.69, 2.565, 19.901], [8.647, 7.907, 24.22], [2.196, 8.146, 17.501], [-0.418, 7.908, 22.696], [4.834, 7.906, 22.701], [2.246, 6.156, 23.796], [2.245, 2.659, 23.799], [3.395, 7.906, 24.224], [8.111, 6.378, 20.467], [2.247, 9.656, 23.798], [6.239, 2.658, 22.218], [6.202, 0.908, 24.171], [1.577, 5.78, 20.122], [7.459, 0.864, 17.279], [8.969, 2.706, 19.11], [10.058, 9.046, 13.276], [0.262, 1.895, 12.202], [9.632, 4.43, 17.951], [8.15, 0.002, 14.771], [2.041, 6.494, 15.574], [3.605, 9.83, 19.407], [0.62, 1.112, 14.26], [-0.378, 0.93, 20.589], [0.787, 4.167, 15.496], [7.138, 8.271, 15.945], [5.472, 6.57, 17.979], [7.033, 2.75, 16.614], [4.173, 2.923, 15.228], [0.481, 9.851, 18.845], [3.228, 4.451, 14.481], [8.544, 7.086, 12.708], [6.491, 10.155, 15.758], [4.868, 4.7, 18.186], [0.837, 2.253, 16.018], [8.448, 6.135, 18.394], [5.475, 4.157, 16.209], [7.115, 7.745, 17.8]]}, "run_times": ["melt and quench of 2 cells with the learned potential PET-MAD, 64 runs (168 atoms): 2,210 to 6,397 s each on 4 vCPUs (AMD EPYC, Intel Xeon).", "r²SCAN relaxation, 126 runs (168 atoms): 108 to 1,826 s each on 16 vCPUs (AMD EPYC, Intel Xeon).", "HSE06 single point, 4 runs (168 atoms): 455 to 894 s each on 16 vCPUs (AMD EPYC, Intel Xeon)."]}